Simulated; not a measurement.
{"formula": "BaHfF6", "space_group": "Fm-3m", "property": "orbital make-up of the electronic states", "method": {"name": "r²SCAN, with Löwdin's projections of the states", "program": "our DFT code", "known_error": "In our tests on 61 crystals, our DFT code and VASP agreed within 0.05 eV on a centre and 1 point on a share nine times in ten, but another choice of orbitals often changes a share by 10 to 60% of itself, and typically moves a centre by 0.1 eV, or by 0.3 for an early metal's d and 0.7 for a metal's p."}, "notes": ["Our DFT code projects the states on free atoms' orbitals, made orthogonal by Löwdin's method, and our own script averages over energy, so counts and shares are approximate.", "A shell's centre is the mean energy of the middle 80% of its filled states, over all its element's atoms, and its marks are the means around their 10% and 90% points. Its count includes its share of the bonds, so a formally empty shell has one too.", "What a shell has below the lowest energy that is counted, as in the 2s bands of N, O and F, is left out, so its count can be short.", "Energies are from the valence-band top, and states are counted down to −12 eV, or −17 for Ba 5p. A shell may have gaps between its marks, so its centre is a mean and needn't be a level. Weight in a distant band can pull a mark far out, and the centre too.", "The shares of the highest filled and the lowest empty state are means over any states that are degenerate with them. Those within 0.3 eV can differ, since a flatter band nearby can outweigh that state.", "The empty d shell of Ba is projected on for the shares, and not for the counts.", "The d shell of Ba is wide enough to take in part of the neighbours' states, so its weight in the filled states can be too high.", "These states are calculated without spin–orbit coupling, which would split Ba 5p and Hf 5d.", "The remaining notes are on the crystal's structure and ground state.", "The gap of a halide in r²SCAN is typically 25 to 35% too narrow, by our tests."], "caution": "Some of these results are doubtful; see the notes after them.", "values": {"filled_shells": {"Ba 5p": {"electrons_per_atom": 5.9, "centre_eV": -7.88, "lower_mark_eV": -8.1, "upper_mark_eV": -6.5}, "Hf 5d": {"electrons_per_atom": 1.4, "centre_eV": -1.76, "lower_mark_eV": -2.4, "upper_mark_eV": -1.5}, "F 2p": {"electrons_per_atom": 5.7, "centre_eV": -0.85, "lower_mark_eV": -2.2, "upper_mark_eV": -0.1}}, "shares_within_0.3_eV_of_the_valence_band_top_percent": {"F 2p": 99, "Ba 5d": 1, "the rest": 1}, "shares_within_0.3_eV_of_the_conduction_band_bottom_percent": {"F 2p": 1, "the rest": 99}, "shares_of_the_highest_filled_state_percent": {"F 2p": 100}, "shares_of_the_lowest_empty_state_percent": {"the rest": 100}}, "structure": {"cell": {"a": 9.202}, "sites": [["Ba", "4a", 0, 0, 0], ["Hf", "4b", 0.5, 0.5, 0.5], ["F", "24e", 0.2822, 0, 0]], "relaxed_in": "r²SCAN", "starting_structure": "a calculated one from the Open Quantum Materials Database"}, "ground_state": {"method": "r²SCAN", "program": "our DFT code", "energy_above_hull_meV_per_atom": 74, "magnetic_order": "none"}, "notes_on_the_results": {"notes": ["The highest energy at which Ba 5p holds most of the states is −7.75 eV, and the next band begins 5.15 eV above that.", "The rest of the states lies in shells that aren't named, such as most elements' outer s, or in no orbital, as between the atoms. At the conduction-band bottom it is so large that the named shells are a poor description. Most metals' empty p shells aren't projected on, so their neighbours' counts and shares take in part of that weight.", "The remaining notes are on the crystal's structure and ground state.", "The crystal lies 74 meV per atom above another structure of this formula, one built by analogy with a form of BaZrF₆, in space group P2_1/c."]}, "run_times": {"this_property": ["Our DFT code, r²SCAN single point with density of states, 2 runs (8 atoms, 5×5×5 k-mesh, 11×11×11 k-mesh for the density of states): 8 to 9 s each on 16 vCPUs (Intel Xeon).", "Of these, the runs added for the analysis of the shells (methods run: r²SCAN) used 2.1 vCPU-minutes.", "Of these, the runs added for the analysis of the band edges (methods run: r²SCAN) used 2.4 vCPU-minutes.", "A calculation may also rest on runs that weren't added for it."]}}